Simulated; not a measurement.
{"formula": "Hf3Rh2Au3", "space_group": "P-62m", "property": "optical response and colour of a metal", "method": {"name": "r²SCAN", "program": "dft", "known_error": "In our tests on 21 metals, its reflectance near 633 nm missed the measured one by 4 percentage points in the median, but by 19 to 28 in copper, TiN and AuAl₂, and in an earlier test by 38 in VN."}, "notes": ["The spectrum is that of independent particles, without local fields or spin–orbit coupling. The free electrons' damping isn't calculated, but taken as 0.1 eV. The transitions between bands are smeared by 0.1 eV, and their lifetimes, which would smooth peaks and dips, are left out.", "A reflectance is a flat surface's at normal incidence, and the colour is that of its mirror reflection in daylight. They and ε are means over polarisations. The film is free-standing and has that mean ε, and the sunlight is AM1.5G. The sphere is far smaller than the wavelength, and a value for a range is a mean over photon energy. The dip is the lowest clear local minimum from 390 to 750 nm, and its place is only rough.", "r²SCAN puts the filled d bands of Au too high, so any transitions from them begin too low, in a true metal by some tenths of an eV.", "The lowest plasmon is taken as the first energy at which ε₁ rises through zero with an ε₂ under 2, or under 5 if that zero is sharp. The strongest peak of energy loss can lie far higher. Over 8 eV ε₁ often grazes zero, so the plasmon can be many eV wide, and another zero could have counted. Its energy hasn't been tested against measurement."], "values": {"unscreened_plasma_energy_of_free_electrons_eV": 3.54, "least_unscreened_plasma_energy_over_polarisations_eV": 3.04, "polarisation_of_plasmon_and_onset": "along c", "lowest_plasmon_eV": 12.66, "interband_onset_eV": null, "reflectance_percent": {"450 nm": 45, "550 nm": 44, "633 nm": 54, "650 nm": 54}, "permittivity_at_633_nm": {"ε1": -1.2, "ε2": 16}, "dip_in_reflectance": {"wavelength_nm": 500, "reflectance_percent": 41}, "interband_ε2": {"0.5 eV": 67, "0.75 eV": 43, "1 eV": 46, "1.25 eV": 38, "1.5 eV": 22, "2 eV": 16, "3 eV": 16, "5 eV": 9.4}, "plasmonic_quality_−ε1/ε2_at_633_nm": 0.08, "colour_CIELAB": {"L*": 74, "a*": 8, "b*": 2, "C*": 8}, "sunlight_absorbed_by_an_opaque_piece_percent": 43, "daylight_through_a_10_nm_film_percent": 32, "width_of_hyperbolic_range_eV": 0.0, "absorption_of_a_small_sphere_in_water_um2_per_um3": {"400 to 700 nm": 15, "700 to 1350 nm": 5.1}, "mean_interband_ε2_from_800_to_2500_nm": 43}, "structure": {"cell": {"a": 7.194, "c": 3.222}, "sites": [["Hf", "3f", 0.4121, 0, 0], ["Rh", "2d", "1/3", "2/3", 0.5], ["Au", "3g", 0.7707, 0, 0.5]], "relaxed_in": "r²SCAN", "starting_structure": "a calculated one from the Alexandria database"}, "ground_state": {"method": "r²SCAN", "program": "dft", "energy_above_hull_meV_per_atom": 34, "magnetic_order": "none"}, "notes_on_the_results": {"notes": ["The free electrons' plasma energy is 3.54 eV (3.0 across c and 4.4 along c). The plasmon is given for light polarised along c, where the crystal conducts best. That polarisation's ε₁ first rises through zero at 2.19 eV, but with an ε₂ of 8.6 that is too damped to count as a plasmon. The lowest zero that is sharp, or has little loss, is the plasmon at 12.66 eV.", "Up to 8 eV, the mean ε₂ of the transitions between bands has a local peak of 17 at 3.0 eV. For light polarised along c, the ε₂ of the transitions between bands is already over 1 at 0.3 eV, the lowest energy that is looked at, so no onset is given. A clear window, in which it stays under 1 just above the plasmon, is looked for only where the plasmon lies under 5 eV.", "At 633 nm, by axis, ε is 1.9 + 18i across c and −7.6 + 13i along c. Depending on the polarisation, it reflects 50% across c and 61% along c, a contrast of 12 points by the unrounded values.", "Between 0.5 and 5 eV, a small sphere of it in water absorbs with its most prominent peak at 2.16 eV, where its cross-section for each volume is 18 μm² per μm³ and ε is −1.2 + 8.6i for the polarisation that absorbs most. By 5 eV that cross-section has risen further, to 47. The sphere's plasmon needs ε₁ near −3.5 and a small ε₂.", "From 2.94 eV to 3.78 eV, ε₁ is negative for one polarisation and positive for another, and that is the widest of several such stretches. But to count as hyperbolic it has to be larger in size than ε₂ in both, and no such range is 0.05 eV wide. Within that stretch it comes nearest at 3.56 eV, where ε is 2.3 + 13i across c and −2.3 + 11i along c."]}, "run_times": {"this_property": ["r²SCAN single point with independent-particle optics (8 atoms, 504 k-points, 156 bands, k·p interpolation between the k-points): 1.7 min on 4 vCPUs (AMD EPYC)."]}}